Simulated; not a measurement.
{"formula": "AgO", "space_group": "I4_1/a", "property": "orbital make-up of the electronic states", "method": {"name": "r²SCAN, with Löwdin's projections of the states", "program": "our DFT code", "known_error": "In our tests on 61 crystals, our DFT code and VASP agreed within 0.05 eV on a centre and 1 point on a share nine times in ten, but another choice of orbitals often changes a share by 10 to 60% of itself, and typically moves a centre by 0.1 eV, or by 0.3 for an early metal's d and 0.7 for a metal's p."}, "notes": ["Our DFT code projects the states on free atoms' orbitals, made orthogonal by Löwdin's method, and our own script averages over energy, so counts and shares are approximate.", "A shell's centre is the mean energy of the middle 80% of its filled states, over all its element's atoms, and its marks are the means around their 10% and 90% points. Its count includes its share of the bonds, so a formally empty shell has one too.", "What a shell has below the lowest energy that is counted, as in the 2s bands of N, O and F, is left out, so its count can be short.", "Energies are from the valence-band top, and states are counted down to −12 eV. A shell may have gaps between its marks, so its centre is a mean and needn't be a level. Weight in a distant band can pull a mark far out, and the centre too.", "The shares of the highest filled and the lowest empty state are means over any states that are degenerate with them. Those within 0.3 eV can differ, since a flatter band nearby can outweigh that state.", "The rest of the states lies in shells that aren't named, such as most elements' outer s, or in no orbital, as between the atoms. Most metals' empty p shells aren't projected on, so their neighbours' counts and shares take in part of that weight."], "caution": "The crystal's structure or ground state is in some doubt; see the notes after the results.", "values": {"filled_shells": {"Ag 4d": {"electrons_per_atom": 9.4, "centre_eV": -3.57, "lower_mark_eV": -6.2, "upper_mark_eV": -1.6}, "O 2p": {"electrons_per_atom": 5.0, "centre_eV": -3.6, "lower_mark_eV": -6.5, "upper_mark_eV": -1.0}}, "shares_within_0.3_eV_of_the_valence_band_top_percent": {"O 2p": 48, "Ag 4d": 43, "the rest": 9}, "shares_within_0.3_eV_of_the_conduction_band_bottom_percent": {"O 2p": 53, "Ag 4d": 39, "the rest": 8}, "shares_of_the_highest_filled_state_percent": {"O 2p": 48, "Ag 4d": 43, "the rest": 10}, "shares_of_the_lowest_empty_state_percent": {"O 2p": 53, "Ag 4d": 39, "the rest": 8}}, "structure": {"origin_choice": 2, "cell": {"a": 6.829, "c": 9.225}, "sites": [["Ag", "8c", 0, 0, 0], ["Ag", "8d", 0, 0, 0.5], ["O", "16f", 0.0836, 0.009, 0.2112]], "relaxed_in": "r²SCAN", "starting_structure": "a measured one from the Crystallography Open Database"}, "ground_state": {"method": "r²SCAN", "program": "our DFT code", "energy_above_hull_meV_per_atom": 0, "magnetic_order": "none"}, "notes_on_the_results": {"notes": ["The remaining notes are on the crystal's structure and ground state.", "In r²SCAN, a gap as narrow as this crystal's is often half the real one, or less."]}, "run_times": {"this_property": ["Our DFT code, r²SCAN single point with density of states (16 atoms, 6×6×6 k-mesh, 12×12×12 k-mesh for the density of states): 27 s on 16 vCPUs (AMD EPYC)."]}}